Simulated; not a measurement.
{"formula": "Sr2CdZnO2S2", "space_group": "P3m1", "property": "spin–orbit splittings at the band edges", "method": {"name": "r²SCAN with spin–orbit coupling", "program": "dft", "known_error": "In our tests on 11 semiconductors with no atom heavier than tellurium, r²SCAN's split-off energies were typically 5% under the measured ones (in Carrier and Wei, arXiv:cond-mat/0403409), while its gaps are usually too narrow, and its spin splittings have had only one test against measurement (Sakano et al., arXiv:1205.3005)."}, "notes": ["The bands, and so the gap, were made self-consistent with spin–orbit coupling, with no atom moved.", "The remaining notes are on the crystal's structure and ground state.", "The gap in r²SCAN is typically 20 to 30% too narrow, by our tests."], "values": {"r²SCAN_gap_without_the_coupling_eV": 2.6, "r²SCAN_gap_with_the_coupling_eV": 2.58, "valence_top_at": "Γ", "conduction_bottom_at": "Γ", "valence_spin_splitting_meV": 0, "valence_spin_splitting_coefficient_α_eV_Å": "under 0.05", "conduction_spin_splitting_meV": 0, "conduction_spin_splitting_coefficient_α_eV_Å": "under 0.05"}, "structure": {"cell": {"a": 3.968, "c": 11.96}, "sites": [["Sr", "1a", 0, 0, 0], ["Sr", "1b", "1/3", "2/3", 0.478], ["Cd", "1c", "2/3", "1/3", 0.7212], ["Zn", "1c", "2/3", "1/3", 0.2207], ["O", "1c", "2/3", "1/3", 0.0636], ["O", "1c", "2/3", "1/3", 0.5436], ["S", "1a", 0, 0, 0.2904], ["S", "1b", "1/3", "2/3", 0.815]], "relaxed_in": "r²SCAN", "starting_structure": "a calculated one from the Open Quantum Materials Database"}, "ground_state": {"method": "r²SCAN", "program": "dft", "energy_above_hull_meV_per_atom": 4, "magnetic_order": "none"}, "notes_on_the_results": {"notes": ["Without the coupling, neither edge is a threefold level that lies clear of the other bands, so no split-off energy is given.", "Spins at the valence edge: the band's two branches lie within 1 meV of each other. Near Γ they have no splitting that is linear in k, or one with a coefficient under 0.05 eV Å.", "Spins at the conduction edge: the band's two branches lie within 1 meV of each other. Near Γ they have no splitting that is linear in k, or one with a coefficient under 0.05 eV Å. The fit gives about 0.024, which is too small to be resolved here."]}, "run_times": {"this_property": ["r²SCAN+SOC single point with band energies (8 atoms, 72 k-points, with a search for the band edges over many further k-points): 18 s on 16 vCPUs (Intel Xeon)."]}}